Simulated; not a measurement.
{"formula": "BaIr2GaSn", "space_group": "P4/nmm", "property": "relaxed structure and formation energy", "method": {"name": "r²SCAN", "program": "our DFT code", "known_error": "On alloys and other crystals with few anions or none in our tests, it missed measured formation enthalpies by 0.05 eV per atom and volumes by 1.5% on average. Its competing phases and elements may have used any of our builds. Put on one zero, their energies agreed within 0.13 meV per atom in nine of ten, but about one magnetic run in fifty ended in another state."}, "notes": ["A learned potential took the relaxation's first steps, and DFT finished it. No distortion of lower symmetry was looked for, except any that an order of spins or orbitals brings, so the crystal may be unstable against one.", "The values with spin–orbit coupling rest on a further run, with no atom moved. All the others leave it out. In our tests on six compounds, our DFT code and VASP differed by 0.01 eV per atom on average in the coupling's effect on the formation energy.", "The hull is built from a list of measured and predicted phases of these elements, in the same method. Most of those were relaxed by a learned potential and then loosely by DFT, which in a few left the potential's cell as it was.", "In our tests the cohesive energies of 22 transition metals missed by 0.4 eV per atom on average, and a compound carries its elements' errors in proportion.", "The states at the Fermi level are averaged over about 0.1 eV.", "A label such as Ir1 counts that element's sites, in the structure's order.", "The formation energy is relative to bcc Ba, fcc Ir, α-Ga and grey Sn.", "Our list of phases has no other structure of this formula, so none was compared.", "r²SCAN puts grey tin, the reference for Sn, about 0.1 eV per atom too far below white tin, the metal (against the real difference in Mehl et al., arXiv:2010.07168). So a metal's formation energy can be about 0.1 eV too high for each Sn atom, as our fit to measured intermetallics also finds, with a wide scatter. That changes its energy above the hull only where elemental Sn is a competing phase."], "structure": {"origin_choice": 2, "cell": {"a": 4.483, "c": 10.828}, "sites": [["Ba", "2c", 0.25, 0.25, 0.2571], ["Ir", "2a", 0.75, 0.25, 0], ["Ir", "2c", 0.25, 0.25, 0.6134], ["Ga", "2b", 0.75, 0.25, 0.5], ["Sn", "2c", 0.25, 0.25, 0.8699]], "relaxed_in": "r²SCAN", "before_relaxation": {"source": "a calculated one from the Open Quantum Materials Database", "space_group": "P4/nmm", "origin_choice": 2, "cell": {"a": 4.526, "c": 10.874}, "sites": [["Ba", "2c", 0.25, 0.25, 0.2554], ["Ir", "2a", 0.75, 0.25, 0], ["Ir", "2c", 0.25, 0.25, 0.6129], ["Ga", "2b", 0.75, 0.25, 0.5], ["Sn", "2c", 0.25, 0.25, 0.8688]]}}, "values": {"formation_energy_eV_per_atom": -0.501, "energy_above_hull_meV_per_atom": 72, "cohesive_energy_eV_per_atom": 4.98, "band_gap_eV": 0.0, "states_at_fermi_level_per_eV_per_atom": 0.38, "unenhanced_sommerfeld_coefficient_mJ_per_K2_per_mol_of_atoms": 0.9, "density_g_per_cm3": 10.84, "volume_Å3_per_atom": 21.76, "magnetic_order": "none", "formation_energy_with_spin_orbit_eV_per_atom": -0.48, "band_gap_with_spin_orbit_eV": 0.0, "states_at_fermi_level_with_spin_orbit_per_eV_per_atom": 0.41, "dimensions_of_bonding": 3, "is_polar": false, "nearest_neighbours_Å": {"Ir–Ga": 2.56, "Ir–Sn": 2.65, "Ba–Ga": 3.46}, "neighbours": {"Ba": "4 Ga at 3.46 Å, 4 Sn at 3.46 Å and 8 Ir (4 at 3.47 and 4 at 3.57 Å)", "Ir1": "4 Sn at 2.65 Å, 4 Ir at 3.17 Å and 4 Ba at 3.57 Å", "Ir2": "4 Ga at 2.56 Å, 1 Sn at 2.78 Å and 4 Ba at 3.47 Å", "Ga": "4 Ir at 2.56 Å, 4 Ga at 3.17 Å and 4 Ba at 3.46 Å", "Sn": "5 Ir (4 at 2.65 and 1 at 2.78 Å) and 4 Ba at 3.46 Å"}, "lowest_mixture_of_other_formulas": [{"formula": "BaIr2Ga2", "space_group": "Fddd", "share_of_atoms": 0.5, "formation_energy_eV_per_atom": -0.648, "structure_is_from": "OQMD"}, {"formula": "Ba2Ir4Sn5", "space_group": "Cmcm", "share_of_atoms": 0.44, "formation_energy_eV_per_atom": -0.516, "structure_is_by_analogy": true}, {"formula": "BaIr2", "space_group": "P4_332", "share_of_atoms": 0.06, "formation_energy_eV_per_atom": -0.362, "structure_is_by_analogy": true}], "energy_above_that_mixture_meV_per_atom": 72}, "notes_on_the_results": {"notes": ["No lower state came from starting with parallel or opposed spins."]}, "run_times": {"relaxation_and_ground_state": ["The learned potential PET-MAD, first guess at the structure, which DFT may not use (10 atoms): 17 s on 4 vCPUs (AMD EPYC).", "Our DFT code, r²SCAN single point, 9 runs: from 17 s (10 atoms, 144 k-points, light settings) to 58 s (20 atoms, 72 k-points, spin-polarised, light settings) on 4 vCPUs (Intel Xeon), summing to 5.1 min.", "Our DFT code, r²SCAN single point, 2 runs (20 atoms, 72 k-points, spin-polarised, light settings): 14 to 51 s each on 16 vCPUs.", "Our DFT code, r²SCAN relaxation (10 atoms, 196 k-points, 6 steps): 21 s on 16 vCPUs (Intel Xeon).", "Our DFT code, r²SCAN single point with band energies (10 atoms, 196 k-points, bands at 121 k-points): 11 s on 16 vCPUs (Intel Xeon).", "Our DFT code, r²SCAN single point with density of states (10 atoms, 147 k-points, 1,176-point k-mesh for the density of states): 13 s on 16 vCPUs (Intel Xeon).", "Our DFT code, r²SCAN+SOC single point with density of states (10 atoms, 147 k-points, 1,176-point k-mesh for the density of states): 42 s on 16 vCPUs (Intel Xeon).", "Together these used 62 vCPU-minutes."]}}